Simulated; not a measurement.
{"step": "SiClOC(CH3)(CHC(CH3)(O))* → SiOC(CH3)(CHC(CH3)(O))* + Cl*", "face": "IrSi(011)", "about": "Part of a network of reactions for the thermal atomic layer deposition of IrSi on itself. The slab was cut from the crystal at rev-vdW-DF2's lattice (a = 5.556, b = 3.295, c = 6.265 Å), and is 7.4 Å thick, with its lowest 50% of atoms held and Si outermost. In rev-vdW-DF2 it had the lowest surface energy, by only 1 to 3%, of 38 endings of 9 low-index faces that aren't polar, each in its smallest cell, at chemical potentials midway between those of the film's equilibria with its two neighbouring solids. In rev-vdW-DF2's tests of this slab with Cl, CO and an adatom, a finer k-mesh than the energies' moved an energy of adsorption by up to 0.03 eV (1.6%), and more held layers by 0.07 eV (4.1%), where the percentages are of those energies' mean size.", "method": "Plane-wave PAW DFT in our DFT code. rev-vdW-DF2 made the structures and vibrations, from starts that learned potentials proposed, and r²SCAN+rVV10, optB88-vdW and RPBE are single points on those structures. optB88-vdW is close kin to rev-vdW-DF2, so their agreement shows little, and RPBE has no dispersion, so it binds large fragments too weakly. A star marks what is adsorbed. Each fragment is alone in its cell on a clean face, where a film that grows is crowded and rough. Energies are electronic, with no zero-point energy unless they say so. The slab is Ir48Si48, with its lowest 48 atoms held, in a cell of 1.57 nm² by 25 Å, with a dipole correction. Its k-mesh is 2×2 shifted for structures and 2×2 shifted for energies, which are extrapolated from a Gaussian smearing of 0.2 eV. Each energy had a search for lower electronic states. rev-vdW-DF2's also tested for a magnet, and the other methods have spin only where it found one. Wavenumbers are with the slab held still, so by the reduced mass the stretch of a bond to one of its atoms is too low, by up to about half where that atom is much the lighter. Reactants and products are each at their lowest found, and apart, from runs that aren't among those timed here. Atoms count as bonded within 1.22 times the sum of their covalent radii plus 0.1 Å, and hollows of different stacking aren't told apart.", "search": "The learned potential PET-MAD began 18 scans and 40 guesses with the bonds half made, and refined the lowest, which it also tried at 24 other places. Another learned potential climbed from 32 copies of the lowest tops. DFT tried 2 of the lowest paths, and a lower one may exist. Moves between sites and conformers are taken to be faster than the step. One calculator jumped between all these structures, which is the likely cause of any warning on its trajectory's energy.", "known_errors": ["Against 15 barriers of small molecules on Ru, Rh, Ir and NiAl, derived from measurements (three are those of functionals that match molecular beams, one of them RPBE), the mean absolute error was 0.41 eV (46% of the mean size) in rev-vdW-DF2, 0.50 (55%) in r²SCAN+rVV10, 0.35 (39%) in optB88-vdW and 0.16 (18%) in RPBE. On average rev-vdW-DF2 put the 7 from the gas 0.56 eV (77%) too low, the 5 splittings on the surface 0.29 eV (31%) too low and the 3 recombinations 0.28 eV (22%) too high. In rev-vdW-DF2, 29 differences between them of over 0.2 eV (0.87 on average) were 58% off, and 86% had the right sign. So rev-vdW-DF2 missed our pass mark (0.2 eV and 25%, with differences under 50% off and 85% right in sign). RPBE met it. Trends between faces are barely tested. No measured case had a halogen, a precursor or a large ligand, or was on Mo or a silicide.", "A random 162 steps were searched again on PET-MAD alone, about three times as hard and from another seed. In rev-vdW-DF2 its top was over 0.1 eV lower (about 14% of a typical barrier) in 24, and that much higher in 11. Only 10 of the lower ones were converged saddles that lead to the products, and those were at most 0.5 eV lower.", "As a test of the program alone, VASP made r²SCAN+rVV10 single points on the same structures for 1099 steps of smaller fragments without spin. Its barriers differed from our DFT code's by a mean 0.004 eV (0.6% of their mean size), and by at most 0.03."], "outcome": "The top is a saddle that was converged on DFT's forces, with a negative curvature along its mode. DFT relaxations from its two sides gave the structures before and after it. Those could stop at 0.05 eV/Å, so either may be a shelf and no true minimum.", "top_above_the_reactants_eV": {"rev-vdW-DF2": 0.42, "r²SCAN+rVV10": 0.43, "optB88-vdW": 0.46, "RPBE": 0.34, "range": "0.12 eV, 29% of their mean size (0.04 eV without RPBE)"}, "reaction_energy_eV": {"rev-vdW-DF2": 0.39, "r²SCAN+rVV10": 0.43, "optB88-vdW": 0.37, "RPBE": 0.23, "range": "0.20 eV, 56% of their mean size (0.06 eV without RPBE)", "signs": "agree"}, "rates": {"about": "By transition-state theory, at kT/h over the highest in free energy of the top and the two sides, with no tunnelling, diffusion or count of equivalent paths. Where two fragments meet, a constant is per site, and is to be multiplied by both coverages. The adsorbate's atoms vibrate harmonically on a rigid slab, with imaginary modes and those under 50 cm⁻¹ raised to that, which understates the entropy of what is loosely bound.", "°C": [200, 300, 400], "forward": {"rev-vdW-DF2_zero_point_change_to_the_top_eV": -0.02, "rev-vdW-DF2_prefactor_over_the_top_at_300_°C_per_s": "3.2e+12", "log10_rate_constant_per_s": {"rev-vdW-DF2": [8.2, 9.0, 9.5], "r²SCAN+rVV10": [8.1, 8.9, 9.5], "optB88-vdW": [7.8, 8.6, 9.2], "RPBE": [9.1, 9.7, 10.2], "range": [1.3, 1.1, 1.0], "range_without_RPBE": [0.4, 0.4, 0.3]}}, "backward": {"rev-vdW-DF2_zero_point_change_to_the_top_eV": -0.01, "rev-vdW-DF2_prefactor_over_the_top_at_300_°C_per_s": "1.9e+12", "log10_rate_constant_per_s": {"rev-vdW-DF2": [11.9, 12.0, 12.0], "r²SCAN+rVV10": [12.3, 12.3, 12.3], "optB88-vdW": [11.3, 11.5, 11.6], "RPBE": [11.1, 11.3, 11.5], "range": [1.2, 1.0, 0.8], "range_without_RPBE": [1.0, 0.8, 0.7]}}}, "in_rev-vdW-DF2": {"apart": {"SiClOC(CH3)(CHC(CH3)(O))*": "O to 1 Si; C to 1 Si; Si to 2 Ir", "SiOC(CH3)(CHC(CH3)(O))*": "O to 1 Si; C to 1 Si; Si to 2 Ir and 1 Si", "Cl*": "Cl to 1 Si"}, "along_the_path": {"before": {"eV_against_the_top_on_the_structures_mesh": -0.42, "parting_Si15–Cl16_Å": 2.09, "bonded": "O to 1 Si; C to 1 Si; Si to 2 Ir"}, "top": {"eV_against_the_top_on_the_structures_mesh": 0.0, "parting_Si15–Cl16_Å": 2.95, "bonded": "O to 1 Si; C to 1 Si; Si to 2 Ir and 1 Si; Cl to 1 Si"}, "after": {"eV_against_the_top_on_the_structures_mesh": -0.06, "parting_Si15–Cl16_Å": 3.66, "bonded": "O to 1 Si; C to 1 Si; Si to 2 Ir and 1 Si; Cl to 1 Si"}}, "at_the_top": {"bonds_to_the_slab_Å": {"O6–Si(s)": [1.69], "C9–Si(s)": [1.99], "Si15–Ir(s)": [2.29, 2.29], "Si15–Si(s)": [2.91], "Cl16–Si(s)": [2.18]}, "own_bonds_Å": {"C1–C5": 1.5, "C5–O6": 1.38, "C5–C7": 1.35, "C7–C9": 1.5, "C9–C10": 1.52, "C9–O14": 1.5, "O14–Si15": 1.63}, "bader_charge_e": -0.95, "bader_charges_e": {"C1": 0.04, "C5": 0.5, "O6": -1.36, "C7": -0.04, "C9": -0.17, "C10": 0.04, "O14": -1.29, "Si15": 1.9, "Cl16": -0.7}, "work_function_eV": {"clean": 4.95, "with_it": 4.85}, "d_band_centre_of_the_bonded_atoms_when_clean_eV": -2.11, "largest_move_of_a_slab_atom_Å": 0.24, "wavenumbers_cm-1": "54i 68 90 97 111 131 173 187 198 229 248 273 275 307 320 341 372 419 493 517 615 651 690 796 867 897 941 1011 1017 1026 1074 1146 1160 1310 1351 1358 1413 1423 1426 1432 1600 2914 2933 2978 3004 3012 3038 3061", "structure_Å": "C1 0.00 0.00 3.04; H2 -0.88 -0.36 3.59; H3 -0.33 0.67 2.23; H4 0.63 0.60 3.72; C5 0.80 -1.13 2.47; O6 1.94 -0.68 1.83; C7 0.45 -2.43 2.61; H8 -0.49 -2.58 3.16; C9 1.08 -3.71 2.15; C10 0.54 -4.90 2.93; H11 -0.55 -4.98 2.80; H12 0.77 -4.79 4.00; H13 1.00 -5.84 2.56; O14 2.56 -3.72 2.39; Si15 3.46 -3.62 1.03; Cl16 6.11 -3.08 2.21; Si(s) 2.00 -0.55 0.15; Si(s) 0.68 -3.87 0.21; Ir(s) 2.64 -2.73 -0.91; Ir(s) 4.64 -4.72 -0.59; Si(s) 6.67 -3.47 0.15"}}, "run_times": ["a search for a fragment's poses with the learned potential PET-MAD (112 atoms): 964 s on 16 vCPUs (Intel Xeon).", "a search for a step's saddles with the learned potential PET-MAD (112 atoms): 660 s on 16 vCPUs (AMD EPYC).", "rev-vdW-DF2 search for a saddle and its ends in our DFT code, with the learned potential PET-MAD choosing the steps (112 atoms): 965 s on 16 vCPUs (AMD EPYC).", "rev-vdW-DF2 relaxation of a slab in our DFT code (96 atoms): 55 s on 16 vCPUs (AMD EPYC).", "rev-vdW-DF2 single point on a slab in our DFT code, with a search for lower electronic states, 3 runs (96 to 112 atoms): 29 to 266 s each on 16 vCPUs (AMD EPYC).", "r²SCAN+rVV10 single point on a slab in our DFT code, with a search for lower electronic states, 2 runs (96 to 112 atoms): 116 to 372 s each on 16 vCPUs (AMD EPYC, Intel Xeon).", "optB88-vdW single point on a slab in our DFT code, with a search for lower electronic states, 2 runs (96 to 112 atoms): 31 to 39 s each on 16 vCPUs (AMD EPYC).", "RPBE single point on a slab in our DFT code, with a search for lower electronic states, 2 runs (96 to 112 atoms): 21 to 37 s each on 16 vCPUs (AMD EPYC).", "searches for saddles and their ends with a learned potential, and not DFT (112 atoms): 12 s on one shared H100.", "rev-vdW-DF2 force constants of an adsorbate by finite differences in our DFT code, 3 runs (112 atoms): 920 to 1,938 s each on 16 vCPUs (Intel Xeon)."]}